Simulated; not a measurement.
{"formula": "HgCl", "space_group": "I4/mmm", "property": "the gap and the moments in HISS, a hybrid with two range separations", "method": {"name": "a middle-range hybrid, starting from the crystal as relaxed in r²SCAN+rVV10", "program": "dft", "run_in": "HISS", "in_general": "HISS has exact exchange only at middle range (Lucero et al., 2012). Spin–orbit coupling and zero-point motion are left out. Allowing for those, in our tests it usually beat HSE06 in main-group semiconductors above 1.5 eV (tetrahedral ones mostly within 0.3), copper and silver halides, and wide-gap ionic crystals, though there it stays too narrow. Narrower gaps were too wide, and transition-metal oxides' by up to 3 eV. The DFT code gives the levels and the moments, and our own scripts find the band edges among them.", "caveats": ["The authors of HISS fitted its three parameters partly to the band gaps of a small set of solids, and this crystal may have been among them."]}, "notes": ["The DFT code calculated the crystal as relaxed in r²SCAN+rVV10, with no atom moved, in HISS, which has exact exchange only at middle range, on PBE: at most 36%, where two electrons are 0.8 Å apart, and none where they meet or are far apart."], "values": {"band_gap_by_HISS_in_eV": 3.74, "excess_of_the_least_direct_gap_over_the_band_gap_by_HISS_in_eV": 0.62}, "structure": {"cell": {"a": 4.411, "c": 11.014}, "sites": [["Hg", "4e", 0, 0, 0.1161], ["Cl", "4e", 0, 0, 0.3389]], "relaxed_in": "r²SCAN+rVV10", "starting_structure": "a measured one from the Crystallography Open Database"}, "notes_on_the_results": {"notes": ["Band gap (HISS): 3.74 eV, indirect, from the zone-boundary point k = (0.5, 0, 0.5) to a point near k = (0, 0, 0.67). The least direct gap is 4.35 eV, at a point near k = (0, 0, 0.85). r²SCAN+rVV10's own gap is 2.67 eV, and its least direct gap is 3.36 eV. Here k is in the reciprocal axes of the conventional cell."]}, "run_times": {"this_calculation": ["HISS single point with band energies (4 atoms, 75 k-points, bands at 5 k-points): 16 s on 16 vCPUs (AMD EPYC)."]}}